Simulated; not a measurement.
{"formula": "CaLaFeWO6", "space_group": "P1", "property": "piezoelectric response", "method": {"name": "r²SCAN+U (U = 2.5 eV on Fe and 3 eV on W), from the Berry phases and stresses of strained cells, the Born charges and the vibrations at Γ, at 0 K, with those charges from Berry phases, and with the electronic permittivity in HSE06, in its magnetic order", "program": "dft", "known_error": "In our tests of r²SCAN on three crystals like wurtzite, d₃₃ was 2 to 20% from the measured one, and a soft crystal's coefficients, or those whose electrons' and atoms' parts largely cancel, can be much further off; none of those tests was on a magnet."}, "notes": ["Perturbation theory here doesn't take r²SCAN with spin, so the electronic permittivity, on which k² and g rest in part, is HSE06's. In our tests HSE06's electronic permittivity was 5% below the measured one in MnO, and 7 to 25% below PBEsol+U's in four oxides.", "The coefficients are the independent ones of one domain, in Voigt's notation, with x along a and y in the plane of a and b. e is for a held strain, and d for a free crystal. Both change sign in the inverted crystal.", "The values leave out spin–orbit coupling.", "The remaining notes are on the crystal's structure and ground state.", "The gap in r²SCAN+U may be too narrow, but a U on Mo or W can also open a gap in a crystal that is really a metal.", "The magnetic orders were compared without spin–orbit coupling, which is strong on W, and can change which is lowest.", "r²SCAN+U can choose the wrong magnetic order, or give one to a crystal that really has none."], "caution": "The crystal's structure or ground state is in some doubt; see the notes after the results.", "values": {"largest_longitudinal_e_C_per_m2": 0.24, "largest_longitudinal_d_pC_per_N": 2.7, "largest_shear_d_pC_per_N": 4.8, "size_of_hydrostatic_d_pC_per_N": 1.0, "largest_longitudinal_g_mV_m_per_N": 11.9, "largest_thickness_coupling_k2_percent": 0.1, "largest_shear_thickness_coupling_k2_percent": 0.5, "largest_clamped_film_e31f_C_per_m2": 0.41, "largest_harvesting_figure_GPa": 0.73, "e_C_per_m2": {"e11": -0.01, "e12": -0.25, "e13": -0.16, "e14": -0.12, "e15": 0.09, "e16": -0.04, "e21": 0.01, "e22": 0.02, "e23": -0.01, "e24": -0.07, "e25": -0.02, "e26": -0.11, "e31": -0.08, "e32": 0.02, "e33": 0.15, "e34": -0.01, "e35": 0.21, "e36": -0.12}, "d_pC_per_N": {"d11": 0.9, "d12": -1.5, "d13": -0.4, "d14": -1.8, "d15": 1.6, "d16": -0.6, "d21": 0.0, "d22": 0.2, "d23": -0.1, "d24": -1.0, "d25": -0.3, "d26": -1.9, "d31": -1.2, "d32": 0.3, "d33": 1.1, "d34": -0.4, "d35": 4.3, "d36": -2.1}}, "structure": {"cell": {"a": 5.549, "b": 5.737, "c": 7.852, "alpha": 90.44, "beta": 90.44, "gamma": 91.84}, "sites": [["Ca", "1a", 0, 0, 0], ["Ca", "1a", 0.49, 0.3884, 0.4944], ["La", "1a", 0.4642, 0.4913, 0], ["La", "1a", 0.9483, 0.8971, 0.5006], ["Fe", "1a", 0.4726, 0.9445, 0.2471], ["Fe", "1a", 0.9724, 0.4453, 0.7486], ["W", "1a", 0.4714, 0.9479, 0.7497], ["W", "1a", 0.9774, 0.4418, 0.2506], ["O", "1a", 0.075, 0.4695, 0.4825], ["O", "1a", 0.1733, 0.7361, 0.1956], ["O", "1a", 0.1773, 0.746, 0.7977], ["O", "1a", 0.2634, 0.2462, 0.2027], ["O", "1a", 0.2739, 0.2251, 0.8046], ["O", "1a", 0.3798, 0.976, 0.5147], ["O", "1a", 0.5777, 0.9226, 0.9803], ["O", "1a", 0.6605, 0.6621, 0.6915], ["O", "1a", 0.6871, 0.6338, 0.2955], ["O", "1a", 0.7604, 0.1574, 0.6978], ["O", "1a", 0.7728, 0.1528, 0.2983], ["O", "1a", 0.8877, 0.4112, 0.0148]], "relaxed_in": "r²SCAN+U (U = 2.5 eV on Fe and 3 eV on W)", "starting_structure": "a calculated one from the Materials Project"}, "ground_state": {"method": "r²SCAN+U", "program": "dft", "energy_above_hull_meV_per_atom": 51, "magnetic_order": "ferrimagnetic"}, "notes_on_the_results": {"notes": ["Elastic constants, with the atoms free and no field: C₁₁ = 236, C₁₂ = 143, C₁₃ = 98.4, C₂₂ = 226, C₂₃ = 109, C₃₃ = 218, C₄₄ = 66.5, C₅₅ = 54.1 and C₆₆ = 58.3 GPa, among others.", "The longitudinal e is largest in size along (x, y, z) = (0.48, −0.18, 0.86), at +0.24 C/m². Of that, +0.06 comes from the electrons with the atoms held, and +0.18 from the atoms' shifts, to which the vibration at 585 cm⁻¹ (95% O, by kinetic energy) gives +0.24.", "A plate's most nearly longitudinal thickness vibration has a coupling k² of up to 0.1%, with the plate's normal along (x, y, z) = (0.49, −0.19, 0.85). Along it, the static permittivity with the cell held is 25.7, and the stiffness against stretching is 214 GPa. A shear thickness vibration's k² is up to 0.5%, with the normal along (x, y, z) = (0.74, 0.34, 0.57). Its motion is along (x, y, z) = (−0.29, 0.91, −0.30), with an e of 0.23 C/m² in size and a stiffness at zero field of 55.7 GPa. The static permittivity along that normal is 23.5.", "In a film that its substrate holds in the plane, the transverse coefficient e₃₁,f, which is the charge on its faces for a stretch in the plane, is up to 0.41 C/m² in size, with the film's normal along (x, y, z) = (0.43, −0.05, 0.90). With that normal, e₃₁,f is −0.41 C/m² for a stretch along (x, y, z) = (0.81, 0.46, −0.36), against −0.19 for one across that. Of the −0.41, −0.11 comes from the electrons with the atoms held, and −0.30 from the atoms' shifts, to which the vibration at 154 cm⁻¹ (46% Ca, 26% O and 15% La, by kinetic energy) gives −0.32. The harvesting figure e₃₁,f²/ε is up to 0.73 GPa, with the normal along (x, y, z) = (0.46, −0.08, 0.88), where the film's relative permittivity is 26.2.", "In size, the largest longitudinal d is 2.7 pC/N, along (x, y, z) = (0.55, −0.18, 0.81). The largest voltage coefficient g of a plate with electrodes on its faces, which is d over the free crystal's permittivity, both along its normal, is 11.9 mV m/N, along (x, y, z) = (0.61, −0.20, 0.77). The largest shear coefficient of any cut is 4.8 pC/N in size, with the field along (x, y, z) = (−0.17, −0.17, 0.97), and the shear in a plane that contains the field. The hydrostatic coefficient, which is the polarisation that an equal pressure on all sides gives, is 1.0 pC/N in size.", "For comparison, the crystal was relaxed again and calculated wholly in PBEsol, with a U of 3.5 eV on Fe and 6.2 eV on W. Its volume there is 1.2% smaller. Its gap on the k-mesh is then 1.82 eV. That gives a largest longitudinal e of 0.23 C/m² and d of 2.8 pC/N. That relaxation, and any run in PBEsol with phonons or Berry phases, count in this record's times, but not in its values.", "The remaining notes are on the crystal's structure and ground state.", "The lowest calculated mixture of competing phases rests on the fitted energy of Fe, with which that metal's compounds are usually off by 0.1 eV for each of its atoms, and seldom by over 0.3. Alloys and other metal-rich compounds of Fe are left out in r²SCAN+U, and one of them might lower the mixture.", "Its opposed Fe and W moments are equal, as in an antiferromagnet, and it counts as ferrimagnetic only because no symmetry relates their sites."]}, "run_times": {"this_property": ["r²SCAN+U finite-difference Γ-point phonons with their ground state (20 atoms, 96 k-points, spin-polarised): 47 min on 16 vCPUs (AMD EPYC).", "r²SCAN+U single point with Berry-phase polarisation, 134 runs (20 atoms, spin-polarised): from 49 s to 3.6 min (both of those: 245 k-points) on 16 vCPUs, summing to 3.4 h.", "HSE06 single point (20 atoms, 36 k-points, spin-polarised): 22 min on 16 vCPUs (Intel Xeon).", "HSE06 DFPT permittivity and Born charges with their ground state (20 atoms, 36 k-points, further k-points of its own for the field's response, spin-polarised): 8.5 min on 32 vCPUs (AMD EPYC).", "PBEsol+U single point, 4 runs (20 atoms, spin-polarised): from 21 s (24 k-points, light settings) to 1.7 min (150 k-points) on 4 vCPUs, summing to 4.3 min.", "PBEsol+U single point (20 atoms, 24 k-points, spin-polarised, light settings): 3 s on one H100 GPU.", "PBEsol+U search for the lowest filling of the orbitals, 2 runs (20 atoms, 12 k-points, spin-polarised, light settings): 24 s to 1.8 min each on 4 vCPUs (AMD EPYC).", "PBEsol+U relaxation (20 atoms, 36 k-points, spin-polarised, 7 steps): 29 s on 16 vCPUs (AMD EPYC).", "PBEsol+U single point with band energies (20 atoms, 150 k-points, bands at 143 k-points, spin-polarised): 5 s on one H100 GPU.", "PBEsol+U single point with band energies (20 atoms, 150 k-points, bands at 30 k-points, spin-polarised): 85 s on 4 vCPUs (Intel Xeon 6975P-C).", "PBEsol+U DFPT Γ-point phonons, permittivity and Born charges with their ground state (20 atoms, 64 k-points, 64-point k-mesh for the field's response in a reduced basis, spin-polarised): 74 min on 16 vCPUs (AMD EPYC).", "PBEsol+U single point with Berry-phase polarisation, 13 runs (20 atoms, 180 k-points, spin-polarised): 40 s to 1.9 min each on 16 vCPUs, summing to 13 min.", "Together these used 102 vCPU-hours and 8 s of an H100."]}}